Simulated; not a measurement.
{"formula": "NaEu4S5", "space_group": "I4/m", "property": "Mössbauer parameters", "of": {"nucleus": "151Eu"}, "method": {"name": "r²SCAN+rVV10", "program": "dft", "known_error": "In our tests its isomer shifts missed 26 measured ones by 1.3 mm/s on average, of a range of 14."}, "notes": ["The parameters are for atoms at rest. Velocities are for the γ ray of 21.54 keV. The coupling is eQVzz, for the ground level's tabulated quadrupole moment Q of +903 mb (Stone, IAEA, INDC(NDS)-0833, 2021).", "The isomer shift is against EuF₃, from the density at the nucleus by a straight line that is fitted to the measured shifts of 26 sites. It spreads the shifts of Eu(II) about half as widely again as they are measured. For Eu(III) it has held only in oxides and a fluoride. Beside Cl and Br, r²SCAN left that ion partly divalent, and its shift 4 mm/s too low. We haven't compared this nucleus's calculated couplings with measured ones.", "Spin–orbit coupling is left out, which can move the gradients at and beside Eu. In our tests it moved some heavy elements' by next to nothing, and Bi's in Bi₂Se₃ by over half.", "The gradients are those of the magnetic state, whose order, uneven filling of the orbitals or slight distortion can give a site a gradient or an asymmetry that the structure's symmetry forbids.", "In a metal, Eu that is really trivalent or of intermediate valence can come out too nearly divalent, with a shift that is several mm/s too low.", "The remaining notes are on the crystal's structure and ground state.", "r²SCAN can make the volume of a compound of divalent Eu 5% too small."], "caution": "The crystal's structure or ground state is in some doubt; see the notes after the results.", "structure": {"cell": {"a": 9.199, "c": 5.802}, "sites": [["Na", "2a", 0, 0, 0], ["Eu", "8h", 0.2035, 0.3986, 0], ["S", "2b", 0, 0, 0.5], ["S", "8h", 0.1021, 0.6937, 0]], "relaxed_in": "r²SCAN+rVV10", "starting_structure": "a guess, made by putting other elements into another crystal's structure, and relaxing or resizing it with learned potentials"}, "values": {"sites": {"Eu": {"isomer_shift_mm_per_s": -8.5, "quadrupole_coupling_mm_per_s": -1.2, "Vzz_1e21_V_per_m2": -0.96, "asymmetry": 0.09, "Vzz_axis": "at right angles to c"}}}, "ground_state": {"method": "r²SCAN+rVV10", "program": "dft", "energy_above_hull_meV_per_atom": 0, "magnetic_order": "ferromagnetic"}, "notes_on_the_results": {"notes": ["No hyperfine field is given, since in our tests at Eu and Gd its contact part was 3 to 8 times the whole measured field.", "The remaining notes are on the crystal's structure and ground state.", "r²SCAN puts europium's filled 4f states too high, which often closes a gap, and then makes its magnetic order unreliable. In that functional the crystal's electrons nearly fill whole bands, so the real one may well be a semiconductor.", "r²SCAN+rVV10 can choose the wrong magnetic order in a metal."]}, "run_times": {"this_property": ["r²SCAN+rVV10 single point with electric field gradients, 2 runs (10 atoms, spin-polarised): 1.7 min (768 k-points) and 3.3 min (2,048 k-points) on 16 vCPUs (Intel Xeon)."]}}